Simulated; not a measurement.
{"formula": "Zr3Fe2Ge4", "space_group": "C2/m", "property": "magnetic moments under pressure", "method": {"name": "r²SCAN, from cells of slightly less and more volume with the shape and atoms relaxed, at 0 K", "program": "dft", "known_error": "In our tests of r²SCAN on three strongly magnetic metals, the net moment's fall with pressure was within 12% of the measured one in two of them, but three times too small in YFe₂, and in 29 crystals whose d ln m/d ln V was 1 or more, another meta-GGA found no magnetic order in half, and typically differed by a factor of two in the rest."}, "notes": ["The remaining notes are on the crystal's structure and ground state.", "r²SCAN puts the magnetic metals Cr, Fe and Co too low in energy beside many of their compounds, so one that has been made can seem unstable, most of all where that element is among its competing phases.", "A non-collinear magnetic order, of which none was calculated, may be lower.", "r²SCAN can give a metal moments that are too large, or that the real one lacks, and can choose the wrong order."], "caution": "The crystal's structure or ground state is in some doubt; see the notes after the results.", "values": {"log_moment_slope_with_log_volume": 1.72, "hydrostatic_bulk_modulus_GPa": 129}, "structure": {"cell": {"a": 10.107, "b": 4.075, "c": 7.798, "beta": 109.61}, "sites": [["Zr", "2a", 0, 0, 0], ["Zr", "4i", 0.3661, 0, 0.3084], ["Fe", "4i", 0.3148, 0, 0.6393], ["Ge", "4i", 0.0841, 0, 0.3964], ["Ge", "4i", 0.2938, 0, 0.9277]], "relaxed_in": "r²SCAN", "starting_structure": "a calculated one from the Alexandria database"}, "ground_state": {"method": "r²SCAN", "program": "dft", "energy_above_hull_meV_per_atom": 70, "magnetic_order": "antiferromagnetic"}, "notes_on_the_results": {"notes": ["With 2% less and more volume (steps of 0.02 in ln V), and the shape and atoms relaxed, in the same magnetic order, the pressure changes by +2.69 and −2.45 GPa, which is a bulk modulus of 129 GPa. Each 1% of volume changes a by 0.48%, b by 0.20% and c by 0.33%, and the angles too.", "The integral of the spin density's size, which is 0.58 μB per atom, changes by −3.50% when squeezed and by +3.38% when stretched, so d ln m/d ln V is 1.72.", "The remaining notes are on the crystal's structure and ground state.", "In its magnetic order, a distortion shifts atoms by up to 0.03 Å, which is averaged out in the structure that is given."]}, "run_times": {"this_property": ["r²SCAN relaxation in a fixed cell, 9 runs (36 atoms, 144 k-points, spin-polarised): from 2.8 min (3 steps) to 9.3 min (5 steps) on 16 vCPUs, summing to 52 min."]}}